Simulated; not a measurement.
{"formula": "Tl2AcReO6", "space_group": "C2/m", "property": "relaxed structure and formation energy", "method": {"name": "r²SCAN", "program": "our DFT code", "known_error": "On oxides and halides in our tests, it missed measured formation enthalpies by 0.07 eV per atom and volumes by 1% on average."}, "notes": ["The values with spin–orbit coupling rest on a further run, with no atom moved. All the others leave it out. In our tests on six compounds, our DFT code and VASP differed by 0.01 eV per atom on average in the coupling's effect on the formation energy.", "The hull is built from a list of measured and predicted phases of these elements, in the same method. Most of those were relaxed by a learned potential and then loosely by DFT, which in a few left the potential's cell as it was.", "In our tests the cohesive energies of 22 transition metals missed by 0.4 eV per atom on average, and a compound carries its elements' errors in proportion.", "Without spin–orbit coupling, which lowers free atoms of Tl, Pb, Bi and Po, the cohesive energy is too high.", "A label such as O1 counts that element's sites, in the structure's order.", "The formation energy is relative to hcp Tl, fcc Ac, hcp Re and O₂ molecules.", "Our list of phases has no other structure of this formula, so none was compared.", "Actinium has no stable isotope, so this crystal is radioactive.", "The gap in r²SCAN is typically 20 to 30% too narrow, by our tests."], "structure": {"cell": {"a": 10.445, "b": 6.037, "c": 6.27, "beta": 124.06}, "sites": [["Tl", "4i", 0.2409, 0, 0.723], ["Ac", "2a", 0, 0, 0], ["Re", "2d", 0, 0.5, 0.5], ["O", "4i", 0.2875, 0, 0.2476], ["O", "8j", 0.0294, 0.2786, 0.3191]], "relaxed_in": "r²SCAN", "before_relaxation": {"source": "a calculated one from the Alexandria database", "space_group": "C2/m", "cell": {"a": 10.652, "b": 6.161, "c": 6.258, "beta": 124.8}, "sites": [["Tl", "4i", 0.2457, 0, 0.7363], ["Ac", "2a", 0, 0, 0], ["Re", "2d", 0, 0.5, 0.5], ["O", "4i", 0.2848, 0, 0.2452], ["O", "8j", 0.0239, 0.2806, 0.31]]}}, "values": {"formation_energy_eV_per_atom": -1.987, "energy_above_hull_meV_per_atom": 53, "cohesive_energy_eV_per_atom": 5.22, "band_gap_eV": 1.15, "gap_is_direct": false, "least_direct_gap_eV": 1.77, "density_g_per_cm3": 9.31, "volume_Å3_per_atom": 16.38, "magnetic_order": "none", "formation_energy_with_spin_orbit_eV_per_atom": -1.944, "band_gap_with_spin_orbit_eV": 1.08, "least_direct_gap_with_spin_orbit_eV": 1.71, "dimensions_of_bonding": 3, "is_polar": false, "nearest_neighbours_Å": {"Re–O": 1.87, "Ac–O": 2.49, "Tl–O": 2.8}, "neighbours": {"Tl": "10 O at 2.80 to 3.28 Å [2 more O at 3.50 Å]", "Ac": "6 O (2 at 2.49 and 4 at 2.50 Å) [AcO₆ octahedron, angles 85 to 95°]", "Re": "6 O (2 at 1.87 and 4 at 1.89 Å) [ReO₆ octahedron]", "O1": "1 Re at 1.87 Å, 1 Ac at 2.49 Å and 4 Tl (1 at 3.04, 2 at 3.05 and 1 at 3.28 Å)", "O2": "1 Re at 1.89 Å, 1 Ac at 2.50 Å and 3 Tl (1 at 2.80, 1 at 2.89 and 1 at 3.17 Å)"}, "shortest_distances_of_other_pairs_Å": {"Tl–Re": 3.67, "Tl–Ac": 3.76}, "lowest_mixture_of_other_formulas": [{"formula": "Tl3ReO5", "space_group": "P3_1", "share_of_atoms": 0.6, "formation_energy_eV_per_atom": -1.343, "structure_is_by_analogy": true}, {"formula": "Ac3ReO8", "space_group": "P2_1/c", "share_of_atoms": 0.4, "formation_energy_eV_per_atom": -3.088, "structure_is_by_analogy": true}], "energy_above_that_mixture_meV_per_atom": 53}, "notes_on_the_results": {"notes": ["DFT reaches this structure both by itself and after a learned potential has taken the relaxation's first steps. No distortion of lower symmetry was looked for, except any that an order of spins or orbitals brings, so the crystal may be unstable against one.", "Through its 10 O, Tl shares faces with 3 Tl, 2 Ac and 3 Re, edges with 2 Tl and 2 Ac, and corners with 8 Tl and 1 Re. Through its 6 O, Ac shares faces with 4 Tl, edges with 4 Tl, and corners with 6 Re. Through its 6 O, Re shares faces with 6 Tl, and corners with 2 Tl and 6 Ac.", "No moments survive from a start with parallel spins.", "The band gap is indirect, from the zone-boundary point k = (1, 0, 0) to Γ. The least direct gap lies at Γ. Here k is in the reciprocal axes of the conventional cell."]}, "run_times": {"relaxation_and_ground_state": ["The learned potential PET-MAD, first guess at the structure, which DFT may not use (10 atoms): 15 s on 4 vCPUs (AMD EPYC).", "Our DFT code, r²SCAN single point, 4 runs (10 atoms): from 5 s (48 k-points) to 16 s (60 k-points, spin-polarised) on 4 vCPUs (AMD EPYC), summing to 49 s.", "Our DFT code, r²SCAN relaxation, 2 runs (10 atoms): 19 s (48 k-points, 4 steps) and 75 s (60 k-points, 13 steps) on 4 vCPUs (AMD EPYC).", "Our DFT code, r²SCAN single point with band energies, 2 runs (10 atoms, 60 k-points): 8 s (bands at 35 k-points) and 15 s (bands at 116 k-points) on 4 vCPUs (AMD EPYC).", "Our DFT code, r²SCAN+SOC single point with band energies (10 atoms, 48 k-points, bands at 11 k-points): 12 s on 16 vCPUs (AMD EPYC).", "Together these used 15 vCPU-minutes."]}}